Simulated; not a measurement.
{"formula": "CuAlTe2", "space_group": "I-42d", "property": "core-level shift in X-ray photoemission", "of": {"line": "Cu 2p", "reference": "copper, in space group 225"}, "method": {"name": "r²SCAN without spin–orbit coupling, with a core electron taken out of one atom in a supercell of 64 atoms, and the valence electrons relaxed (ΔSCF). Our own script subtracts the reference crystal's result", "program": "VASP 6.6.1, with our DFT code and pydefect 0.10.1 for a charged supercell's images", "known_error": "In our tests on 31 lines of mostly covalent crystals with a gap and no oxygen or halogen, it missed the measured shifts by 0.3 eV on average, usually too high, and by about 0.9 in diamond, AlN and ZnS, while in ionic oxides most shifts were about 1 eV too high."}, "notes": ["The hole leaves the supercell charged. The screening part includes a correction of +0.20 eV for its periodic images, with the electrons' permittivity of 8.5 to 8.6 that our DFT code gives in r²SCAN.", "Counted from the valence band's top, as the known error's measurements of such crystals are too, a shift tells as much of that top as of the atom's charge. Counted from the Fermi level, as most spectra are, the line would lie higher by up to that top's real distance from the conduction band. The top is r²SCAN's, whose error differs between kinds of state, so a small shift between two crystals with unlike tops may be the functional's.", "If the valence band's top is mainly of the p states of Te, spin–orbit coupling would raise it, and the shift with it, by tenths of an eV.", "A positive shift is a higher binding energy than the reference's. The initial-state part is from the level's depth in the ground state, and the screening part is positive where the hole is screened less well than in the reference. Satellites, vibrations and surfaces are left out.", "The level's depth is from the crystal's own cell, and the screening part from two runs of the supercell with the same settings, with the hole and without. There the hole's atom is a species of its own, and the others may have softer PAW files.", "The reference was calculated at its measured structure.", "The remaining notes are on the crystal's structure and ground state.", "r²SCAN+rVV10 puts Cu's and Ag's filled d levels too high, so such a compound's gap is typically 0.6 to 1.1 eV too narrow, and can close.", "With spin–orbit coupling a gap in r²SCAN+rVV10 is usually too narrow, so it needn't be nearer the real one than the gap without."], "values": {"binding_energy_from_the_valence_band_top_eV": 932.64, "binding_energy_shift_eV": -0.06, "initial_state_part_eV": -1.14, "screening_part_eV": 1.08, "counted_from": "the valence band's top", "reference_counted_from": "the Fermi level"}, "structure": {"cell": {"a": 6.014, "c": 11.955}, "sites": [["Cu", "4a", 0, 0, 0], ["Al", "4b", 0, 0, 0.5], ["Te", "8d", 0.2408, 0.25, 0.125]], "relaxed_in": "r²SCAN+rVV10", "starting_structure": "a calculated one from the Materials Project"}, "ground_state": {"method": "r²SCAN+rVV10", "program": "our DFT code", "energy_above_hull_meV_per_atom": 0, "magnetic_order": "none"}, "run_times": {"this_property": ["Our DFT code, r²SCAN DFPT permittivity and Born charges with their ground state (8 atoms, 5×5×5 k-mesh, 7×7×7 k-mesh for the density and further k-points of its own for the field's response): 38 s on 16 vCPUs (AMD EPYC).", "pydefect, image-charge correction: 2 s on 4 vCPUs (AMD EPYC).", "Its runs, timed or not, include those on its reference."]}}